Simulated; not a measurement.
{"formula": "Ba2BiInSe5", "space_group": "Cmc2_1", "property": "point defect", "of": {"defect": "La on Ba's site", "site": ["Ba", "4a", 0, 0.1134, 0]}, "method": {"name": "r²SCAN+rVV10 supercell at one k-point, searched from several starting structures in PBEsol, corrected for its size, and set against HSE06's band edges", "program": "VASP 6.6.1, with our DFT code for the band edges and the permittivity, and pydefect 0.10.1 for the correction", "known_error": "Twenty donors' levels were 0.15 eV from measured ones on average, but the seven deeper than 0.1 eV were 0.4 off and the worst 1.4; formation energies were 0.5 eV off for Schottky and Frenkel pairs, nearly all in halides, and a like calculation of neutral oxygen vacancies was 0.8 eV off."}, "notes": ["Charges from +1 to −1 were calculated, in a supercell of 54 atoms whose images lie 11.5 Å apart. There, at one mean-value k-point, away from Γ, VASP relaxed eleven defect structures with PBEsol, and then, with r²SCAN+rVV10, the best at each charge that the defect held. A relaxation stops, often at its first step in the second functional, once it is predicted to gain under 4 meV more in the first or 8 meV in the second, and that gain is counted. One that runs out of steps may have up to 50 meV left. The size correction (after Kumagai and Oba) uses a static permittivity of 16 to 37 by axis. Of two sites it is on the one that is lowest at a charge of +1, by 0.03 eV in PBEsol. Its other charges were started only there, and on another site its levels may differ.", "Only the nearest neighbours are listed, so longer bonds may be left out."], "caution": "Some of these results are doubtful; see the notes after them.", "values": {"host_band_gap_eV": 1.78, "stable_charges": [1, 0], "transition_levels": [{"charges": "+1/0", "above_valence_band_eV": 1.77, "below_conduction_band_eV": 0.01, "kind": "shallow donor"}], "formation_energy_with_fermi_level_at_valence_band_top_eV": {"+1": -1.08, "0": 0.69}, "formation_energy_with_fermi_level_in_mid_gap_eV": -0.19, "growth_for_these_energies": {"favours_the_defect": "most", "chemical_potentials_from_elements_at_0_K_eV": {"La": -4.75, "Ba": -4.23}, "in_equilibrium_with": ["elemental Bi", "solid BaBi₂Se₄ (structure by analogy)", "solid La₂Se₃ (structure by analogy)", "solid BaLa₂In₂Se₇ from OQMD"]}}, "structure": {"cell": {"a": 4.325, "b": 19.093, "c": 13.23}, "sites": [["Ba", "4a", 0, 0.1134, 0], ["Ba", "4a", 0, 0.129, 0.3735], ["Bi", "4a", 0, 0.2163, 0.6632], ["In", "4a", 0, 0.442, 0.2438], ["Se", "4a", 0, 0.045, 0.6322], ["Se", "4a", 0, 0.2847, 0.0177], ["Se", "4a", 0, 0.3125, 0.32], ["Se", "4a", 0, 0.3585, 0.6843], ["Se", "4a", 0, 0.4957, 0.914]], "relaxed_in": "r²SCAN+rVV10", "starting_structure": "a measured one from the Crystallography Open Database"}, "ground_state": {"method": "r²SCAN+rVV10", "program": "our DFT code", "energy_above_hull_meV_per_atom": 0, "magnetic_order": "none"}, "notes_on_the_results": {"notes": ["Aligned by the mean electrostatic potential, HSE06's valence-band top lies 0.20 eV below r²SCAN+rVV10's, and its conduction-band bottom 0.18 eV above r²SCAN+rVV10's, whose gap is 1.40 eV with the supercell's settings. These values leave out spin–orbit coupling, which narrows the ground state's gap by 0.10 eV. Unless it is said below, a deep level stays put while those edges move, so its depth changes by that edge's shift.", "The level (+1/0) is shallow: no deeper state of its electron was found by a search that began in PBEsol, and a hydrogen-like model with a calculated band mass of 0.24 free-electron masses binds it by under 0.01 eV.", "At a charge of +1, it has 8 Se at 3.07 to 3.41 Å, where Ba had 8 Se at 3.28 to 3.51 Å.", "Where La has a partly filled d or f shell, its levels are less sure, since r²SCAN misplaces such a shell. At a charge of −1 the extra electrons spread widely from each of the search's usual starting structures that settled in PBEsol, whose conduction band lies too low. So four distorted starting structures were relaxed again at a k-point where that band lies 0.77 eV higher. The lowest structure that kept those electrons localised gave no such state back at the usual k-point, with its atoms held. A DX centre isn't ruled out.", "With the Fermi level less than 1.08 eV above the valence-band top its energy is below zero, so it would form until it had pushed the Fermi level back.", "The remaining notes are on the crystal's structure and ground state.", "Spin–orbit coupling narrows the gap in r²SCAN+rVV10 little, if at all. In our tests on such compounds of Pb, Bi or Po, that gap was typically 20 to 30% narrower than HSE06's, which may itself be too wide."]}, "run_times": {"this_property": ["Our DFT code, r²SCAN single point, 2 runs (18 atoms): 53 s (20 k-points) and 2.5 min (80 k-points) on 4 vCPUs (Intel Xeon).", "Our DFT code, r²SCAN single point with band energies (18 atoms, 20 k-points, bands at 48 k-points): 37 s on 16 vCPUs (AMD EPYC).", "Our DFT code, r²SCAN single point with band energies, 3 runs (18 atoms): from 70 s (20 k-points, bands at 6 k-points) to 82 s (60 k-points, bands at 4 k-points) on 4 vCPUs (Intel Xeon), summing to 3.9 min.", "Our DFT code, HSE06 single point with band energies (18 atoms, 24 k-points, bands at 1 k-point): 3.5 min on 32 vCPUs (AMD EPYC).", "Our DFT code, r²SCAN DFPT Γ-point phonons, permittivity and Born charges with their ground state (18 atoms, 40 k-points, further k-points of its own for the field's response): 18 min on 4 vCPUs (Intel Xeon 6975P-C).", "pydefect, finite-size charge corrections, 11 runs: 2 to 3 s each on 4 vCPUs, summing to 29 s.", "Its runs, timed or not, include those on the perfect crystal, and any on an element, but not those behind its hull of competing phases."]}}